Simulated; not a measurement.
{"formula": "Na3Cl", "space_group": "P4/mmm", "property": "Bader charges", "method": {"name": "r²SCAN+rVV10, with Bader's analysis of the density", "program": "our DFT code", "known_error": "In our tests on over 100 crystals, our DFT code's and VASP's mean charges of an element differed by 0.01 e in the median, and by about 0.3 e at most, in perchlorates, where our DFT code's match a calculation with all the electrons."}, "notes": ["Sites are numbered by element in the order of the structure's list, and are given only where an element's atoms differ by 0.05 e or more.", "A Bader charge is not an oxidation state: in a salt it's usually smaller, and in an alloy it also counts how the atoms share the space.", "Our own script averages the atoms' charges, and gives any maximum of the density on a bond between two like atoms of a non-metal or metalloid to those atoms.", "Electrons between the atoms, as in an electride, count as an atom's unless the density has a maximum there."], "caution": "The crystal's structure or ground state is in some doubt; see the notes after the results.", "structure": {"cell": {"a": 3.484, "c": 9.556}, "sites": [["Na", "1a", 0, 0, 0], ["Na", "2h", 0.5, 0.5, 0.3258], ["Cl", "1b", 0, 0, 0.5]], "relaxed_in": "r²SCAN+rVV10", "starting_structure": "a calculated one from the Open Quantum Materials Database"}, "values": {"mean_charges_e": {"Na": 0.33, "Cl": -0.99}, "charges_of_unlike_sites_e": {"Na1": 0.43, "Na2": 0.28}, "mean_basin_volumes_Å3": {"Na": 26.9, "Cl": 35.3}}, "ground_state": {"method": "r²SCAN+rVV10", "program": "our DFT code", "energy_above_hull_meV_per_atom": 142, "magnetic_order": "none"}, "notes_on_the_results": {"notes": ["The remaining notes are on the crystal's structure and ground state.", "The crystal's relaxation moved far from the starting structure."]}, "run_times": {"this_property": ["Our DFT code, r²SCAN+rVV10 single point with Bader charges (4 atoms, 1,960 k-points): 12 s on 4 vCPUs (AMD EPYC)."]}}